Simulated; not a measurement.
{"material": "amorphous SiO₂/largely crystalline HfO₂ with an oxide layer of 75% In and 25% La", "family": "dipole layers between amorphous silica and largely crystalline hafnia", "design": {"dopant": "La", "codopant": "In", "share": 75}, "added_cations_1e14_per_cm2": {"In": 5.44, "La": 1.81}, "method": "Learned potentials made this structure. NEP89 quenched the two films, and PET-MAD relaxed them, and then, with every mass set to 25 u, melted the middle of the stack at 5000 K, held it at 3200 K for 4.5 ps, cooled it to 1400 K in 9 ps and then to 100 K, and relaxed it. r²SCAN at 500 eV (PAW, Γ point, dipole correction) then relaxed it for up to 12 steps, towards 0.12 eV/Å. Atoms tagged 0 stayed where the potentials put them, and those tagged 2 moved as one body. The undoped stacks' and crystalline oxides' values were calculated beforehand in the DFT code, with the same PAW files. A threshold shift is the vacuum step of a blank, which is the same stack with a layer of HfO₂, less this stack's.", "check_against_measurements": "This method missed its check: for six elements, differences between mean shifts were 0.32 V off, where 0.25 was allowed and predicting no change gives 0.44. That supports a large change's direction, and not its size. The other quantities are unchecked. No measured shift was compared for In.", "limits": "There is no silicon channel, gate metal or fixed charge, and the layer was put at the interface by hand. The potentials have no explicit long-range electrostatics. PET-MAD's energies favour large dipoles more than r²SCAN's do, so it probably exaggerates differences between layers. The slab's free faces can set its gap. The melt's height is fixed by an assumed volume for each oxide, which the added thickness mostly repeats.", "note": "This is one small glass. Its step scatters from glass to glass by 0.6 to 1.2 V, depending on the layer, so only the mean of many is a prediction. A state's shares are as the DFT code divides it among the atoms, and another division would give other shares.", "zero_of_the_shifts": "The blank only adds HfO₂ to HfO₂, which should shift nothing, yet its vacuum step lies 0.26 ± 0.05 V from that of the stack with no layer, for an unknown cause. So the zero of these shifts is unsure by about that much, and those from the blank were mostly more negative than the measured ones. This layer's mean shift is negative from the blank and positive from the stack with no layer, so the calculation doesn't show which way it moves a threshold.", "threshold_shift_of_all_cells_V": {"mean": -0.252, "standard_error": 0.069, "cells": 127, "mean_from_the_stack_with_no_layer": 0.016}, "r2SCAN": {"vacuum_step_hafnia_less_silica_eV": -1.645, "slab_gap_eV": 3.401, "highest_filled_state_shares": {"O": 0.94, "Si": 0.03, "Hf": 0.0, "In": 0.02, "La": 0.0}, "lowest_empty_state_shares": {"O": 0.58, "Si": 0.03, "Hf": 0.05, "In": 0.33, "La": 0.01}, "threshold_shift_V": 0.646, "largest_force_left_eV_per_angstrom": 0.904, "dopants": {"In": {"effective_coordination_number": 4.5, "oxygen_bond_angstrom": 2.102, "share_of_its_oxygens_on_Si": 0.5, "share_of_its_oxygens_on_Hf": 0.54}, "La": {"effective_coordination_number": 5.64, "oxygen_bond_angstrom": 2.42, "share_of_its_oxygens_on_Si": 0.23, "share_of_its_oxygens_on_Hf": 0.85}}, "Si_O_Si_bridges": 42, "oxygens_on_one_Si": 12, "O_O_bonds": 0}, "structure_from_the_learned_potentials": {"cell_angstrom": [10.5, 10.5, 29.0], "elements": "O O Si Si Si Si O Si O O O Si O O O O O O O O Si Si Si Si O O O O O O O Si O O O O O O Si O Si O O O Si Si Si Si O O Si Si Si O O O Si O O O O O O Si Si Si O O O O O O Hf O O O Hf O Hf O O Hf Hf O Hf O O O O Hf O Hf Hf O O O O O O O O O O O O O O O O Hf O O Hf Hf O Hf O O O O Hf Hf Hf O Hf Hf Hf Hf O O O O O O Hf O O O O Hf Hf O O Hf In O In O O O O O In O O O La O O In O In In La", "tags": "01000011111001110101001001000010001001101101101111101111101100010011000011211122222122212221112211222121211111121222211212121221121122211211212111111111111111111111", "positions_angstrom": [[1.488, 1.186, 6.902], [3.637, 1.408, 9.928], [5.208, 3.607, 6.247], [2.001, 6.512, 8.468], [0.108, 1.765, 7.597], [2.524, 10.424, 6.677], [9.449, 3.964, 16.552], [1.256, 1.559, 16.239], [2.285, 0.252, 16.348], [1.566, 2.734, 11.03], [8.564, 5.295, 11.599], [10.142, 4.735, 7.897], [2.964, 9.984, 8.195], [6.975, 8.012, 10.243], [4.742, 9.484, 10.036], [5.732, 5.154, 16.325], [0.076, 7.246, 5.103], [9.691, 8.125, 9.803], [6.92, 10.474, 6.115], [6.929, 1.532, 12.206], [5.449, 0.636, 6.449], [6.545, 5.991, 6.388], [4.457, 5.742, 11.615], [3.738, 6.014, 6.112], [5.057, 3.62, 7.863], [6.823, 3.993, 9.95], [7.717, 6.801, 5.632], [5.443, 2.107, 5.77], [2.614, 6.814, 5.279], [1.752, 9.341, 5.745], [1.822, 7.129, 9.931], [5.653, 4.68, 8.926], [9.348, 0.839, 7.088], [1.266, 7.563, 7.471], [8.298, 10.077, 10.991], [9.539, 5.99, 7.076], [3.376, 6.123, 7.696], [1.021, 9.503, 13.596], [9.518, 6.015, 12.727], [9.103, 8.836, 6.218], [5.633, 8.557, 11.006], [0.146, 1.595, 9.206], [10.342, 3.314, 7.117], [10.403, 1.33, 15.389], [8.376, 4.172, 10.438], [9.23, 7.217, 6.032], [3.0, 1.963, 11.334], [7.355, 0.023, 12.262], [4.608, 5.205, 10.058], [9.119, 4.581, 9.091], [0.096, 2.059, 10.769], [4.172, 0.146, 9.074], [1.257, 10.312, 12.225], [2.942, 5.597, 12.104], [0.085, 7.032, 11.983], [2.643, 0.636, 12.245], [0.558, 7.855, 10.667], [7.96, 9.428, 8.312], [2.407, 2.627, 15.735], [9.23, 2.892, 10.989], [6.523, 4.466, 5.821], [3.907, 4.44, 5.684], [3.986, 0.092, 5.929], [8.261, 8.921, 9.82], [1.427, 7.761, 5.855], [8.323, 10.082, 6.886], [4.788, 7.334, 11.565], [3.969, 2.905, 12.144], [5.176, 6.732, 5.921], [1.083, 5.178, 8.508], [6.45, 5.825, 8.039], [5.37, 0.556, 8.068], [4.471, 6.67, 16.365], [5.818, 7.511, 15.058], [7.466, 4.261, 22.075], [7.358, 3.129, 18.043], [7.472, 1.827, 19.76], [9.173, 5.639, 20.268], [7.466, 8.042, 23.454], [0.471, 6.795, 21.872], [3.966, 4.267, 22.084], [5.717, 5.378, 22.358], [3.964, 8.045, 23.459], [9.34, 8.071, 19.582], [5.716, 0.133, 22.366], [0.466, 4.266, 22.084], [9.216, 1.496, 23.846], [5.767, 0.41, 20.218], [2.215, 1.501, 23.854], [3.966, 2.797, 23.478], [5.716, 1.498, 23.844], [0.48, 6.784, 19.816], [7.398, 7.053, 19.759], [2.218, 2.879, 19.715], [2.216, 9.193, 23.89], [2.216, 3.945, 23.897], [0.309, 5.622, 18.22], [2.078, 8.016, 19.376], [9.212, 3.941, 23.896], [0.469, 9.52, 22.074], [3.958, 1.548, 21.891], [7.257, 8.405, 18.158], [2.215, 6.751, 23.837], [0.843, 2.175, 17.7], [7.465, 1.543, 21.889], [7.459, 5.679, 18.31], [4.029, 5.669, 18.172], [5.686, 5.648, 20.151], [4.027, 0.484, 18.304], [5.771, 4.401, 18.395], [4.32, 2.936, 17.757], [3.954, 6.796, 21.873], [8.972, 9.643, 18.387], [0.468, 8.043, 23.459], [5.718, 9.189, 23.886], [2.216, 0.139, 22.372], [7.466, 9.516, 22.068], [5.567, 8.184, 19.99], [7.433, 3.832, 14.124], [3.964, 9.52, 22.074], [5.694, 9.674, 18.524], [0.466, 2.796, 23.478], [3.936, 1.869, 19.819], [9.217, 6.746, 23.826], [0.542, 1.505, 19.672], [9.216, 5.377, 22.358], [2.216, 5.383, 22.363], [3.892, 6.979, 19.744], [10.489, 4.99, 13.551], [5.719, 3.943, 23.896], [5.69, 2.972, 19.953], [9.379, 2.846, 19.63], [5.714, 6.749, 23.824], [0.468, 1.548, 21.891], [7.466, 2.794, 23.474], [2.244, 5.688, 20.263], [2.246, 0.369, 20.221], [9.215, 9.186, 23.884], [5.426, 2.123, 15.015], [4.192, 1.464, 16.323], [9.218, 0.133, 22.367], [4.177, 8.227, 17.779], [7.464, 6.79, 21.87], [9.082, 4.446, 18.387], [6.825, 5.773, 14.284], [7.423, 0.485, 18.248], [9.942, 9.938, 14.659], [5.54, 10.28, 16.421], [0.357, 10.292, 18.34], [8.029, 10.22, 13.789], [2.84, 5.916, 15.533], [9.151, 0.379, 20.188], [1.923, 5.4, 13.763], [8.836, 9.382, 16.275], [5.504, 5.12, 12.721], [8.52, 6.83, 13.723], [2.125, 4.241, 17.683], [0.043, 0.868, 11.896], [1.251, 9.255, 11.022], [5.766, 2.957, 13.084], [6.106, 9.459, 12.289], [2.356, 9.678, 18.231], [6.917, 9.21, 15.328], [8.077, 2.482, 15.722]]}, "structure_after_r2SCAN": {"cell_angstrom": [10.5, 10.5, 29.0], "elements": "O O Si Si Si Si O Si O O O Si O O O O O O O O Si Si Si Si O O O O O O O Si O O O O O O Si O Si O O O Si Si Si Si O O Si Si Si O O O Si O O O O O O Si Si Si O O O O O O Hf O O O Hf O Hf O O Hf Hf O Hf O O O O Hf O Hf Hf O O O O O O O O O O O O O O O O Hf O O Hf Hf O Hf O O O O Hf Hf Hf O Hf Hf Hf Hf O O O O O O Hf O O O O Hf Hf O O Hf In O In O O O O O In O O O La O O In O In In La", "tags": "01000011111001110101001001000010001001101101101111101111101100010011000011211122222122212221112211222121211111121222211212121221121122211211212111111111111111111111", "positions_angstrom": [[1.488, 1.186, 6.902], [3.628, 1.446, 9.906], [5.208, 3.607, 6.247], [2.001, 6.512, 8.468], [0.108, 1.765, 7.597], [2.524, 10.424, 6.677], [9.465, 3.846, 16.142], [1.142, 1.62, 15.609], [2.211, 0.361, 15.71], [1.472, 2.733, 11.048], [8.543, 5.351, 11.48], [10.142, 4.735, 7.897], [2.964, 9.984, 8.195], [6.924, 7.962, 10.202], [4.759, 9.541, 10.075], [5.549, 5.163, 15.808], [0.076, 7.246, 5.103], [9.634, 7.986, 9.745], [6.92, 10.474, 6.115], [6.565, 1.461, 11.616], [5.449, 0.636, 6.449], [6.545, 5.991, 6.388], [4.345, 5.767, 11.51], [3.738, 6.014, 6.112], [5.057, 3.62, 7.863], [6.782, 3.987, 9.963], [7.717, 6.801, 5.632], [5.443, 2.107, 5.77], [2.614, 6.814, 5.279], [1.752, 9.341, 5.745], [1.83, 7.116, 9.928], [5.653, 4.68, 8.926], [9.348, 0.839, 7.088], [1.266, 7.563, 7.471], [8.3, 10.018, 10.898], [9.539, 5.99, 7.076], [3.376, 6.123, 7.696], [0.987, 9.389, 13.442], [9.581, 5.9, 12.649], [9.103, 8.836, 6.218], [5.601, 8.52, 10.976], [0.123, 1.594, 9.203], [10.342, 3.314, 7.117], [10.27, 1.282, 14.862], [8.346, 4.167, 10.41], [9.23, 7.217, 6.032], [2.906, 1.941, 11.289], [7.264, 0.11, 12.007], [4.557, 5.222, 9.974], [9.092, 4.509, 9.051], [0.012, 2.038, 10.76], [4.172, 0.146, 9.074], [1.201, 10.245, 12.102], [2.856, 5.557, 11.983], [0.066, 7.027, 11.954], [2.589, 0.562, 12.123], [0.52, 7.798, 10.62], [7.96, 9.428, 8.312], [2.186, 2.759, 14.981], [9.147, 2.862, 10.994], [6.523, 4.466, 5.821], [3.907, 4.44, 5.684], [3.986, 0.092, 5.929], [8.243, 8.828, 9.77], [1.427, 7.761, 5.855], [8.323, 10.082, 6.886], [4.665, 7.362, 11.493], [3.716, 2.917, 12.257], [5.176, 6.732, 5.921], [1.083, 5.178, 8.508], [6.45, 5.825, 8.039], [5.37, 0.556, 8.068], [4.229, 6.669, 15.812], [5.666, 7.5, 14.6], [7.252, 4.296, 21.495], [7.179, 3.193, 17.51], [7.269, 1.861, 19.185], [8.962, 5.671, 19.704], [7.253, 8.077, 22.874], [0.258, 6.83, 21.292], [3.753, 4.302, 21.504], [5.503, 5.413, 21.778], [3.751, 8.08, 22.88], [9.121, 8.12, 19.065], [5.503, 0.168, 21.787], [0.253, 4.301, 21.504], [9.002, 1.531, 23.267], [5.58, 0.441, 19.644], [2.002, 1.536, 23.274], [3.752, 2.832, 22.898], [5.503, 1.533, 23.264], [0.263, 6.877, 19.25], [7.18, 7.078, 19.197], [1.996, 2.929, 19.212], [2.003, 9.228, 23.311], [2.003, 3.98, 23.317], [0.069, 5.742, 17.657], [1.861, 8.091, 18.821], [8.999, 3.976, 23.316], [0.256, 9.555, 21.494], [3.745, 1.583, 21.311], [7.044, 8.457, 17.67], [2.001, 6.786, 23.258], [0.881, 2.15, 17.126], [7.251, 1.578, 21.309], [7.258, 5.742, 17.721], [3.845, 5.714, 17.634], [5.497, 5.678, 19.593], [3.826, 0.527, 17.755], [5.567, 4.441, 17.845], [4.08, 2.982, 17.207], [3.741, 6.831, 21.294], [8.755, 9.671, 17.851], [0.255, 8.078, 22.879], [5.505, 9.224, 23.306], [2.003, 0.174, 21.792], [7.253, 9.551, 21.488], [5.316, 8.218, 19.428], [7.436, 3.78, 13.719], [3.751, 9.555, 21.494], [5.476, 9.702, 17.97], [0.252, 2.831, 22.899], [3.712, 1.929, 19.246], [9.004, 6.781, 23.246], [0.366, 1.547, 19.086], [9.003, 5.412, 21.778], [2.002, 5.418, 21.783], [3.654, 7.031, 19.173], [10.503, 4.696, 13.234], [5.506, 3.978, 23.317], [5.482, 2.998, 19.388], [9.22, 2.871, 19.039], [5.501, 6.784, 23.245], [0.254, 1.583, 21.312], [7.253, 2.829, 22.895], [2.019, 5.734, 19.671], [2.036, 0.396, 19.63], [9.001, 9.221, 23.304], [5.394, 2.133, 14.586], [4.066, 1.496, 15.788], [9.004, 0.168, 21.787], [3.925, 8.266, 17.202], [7.251, 6.825, 21.29], [8.878, 4.505, 17.853], [6.815, 5.726, 14.079], [7.225, 0.547, 17.652], [9.778, 9.836, 14.272], [5.317, 10.293, 15.884], [0.144, 10.312, 17.704], [7.92, 10.608, 13.537], [2.664, 5.727, 15.128], [8.946, 0.417, 19.614], [1.986, 4.542, 13.494], [8.577, 9.303, 15.783], [5.45, 5.131, 12.531], [8.616, 6.699, 13.711], [1.864, 4.35, 17.145], [-0.012, 0.832, 11.861], [1.122, 9.272, 10.84], [5.758, 3.009, 12.685], [6.164, 9.375, 12.286], [2.151, 9.726, 17.604], [6.664, 9.255, 14.734], [8.039, 2.362, 15.263]]}, "run_times": ["melt and quench of 2 cells with the learned potential PET-MAD, 64 runs (164 atoms): 2,007 to 5,425 s each on 4 vCPUs (AMD EPYC, Intel Xeon).", "r²SCAN relaxation, 127 runs (164 atoms): 134 to 1,088 s each on 16 vCPUs (AMD EPYC, Intel Xeon).", "HSE06 single point, 4 runs (164 atoms): 428 to 749 s each on 16 vCPUs (AMD EPYC)."]}